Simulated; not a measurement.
{"formula": "La6MoO12", "space_group": "R-3", "property": "point defect", "of": {"defect": "Zr on La's site"}, "method": {"name": "r²SCAN supercell at one k-point, searched from several starting structures in PBEsol, relaxed in VASP, given its energies by single points in our DFT code, corrected for its size, and set against HSE06's band edges", "program": "VASP 6.6.1 for the supercells' structures, with our DFT code for their energies, our DFT code for the band edges and the permittivity, and pydefect 0.10.1 for the correction", "known_error": "Twenty donors' levels were 0.15 eV from measured ones on average, but the seven deeper than 0.1 eV were 0.4 off and the worst 1.4; formation energies were 0.5 eV off for Schottky and Frenkel pairs, nearly all in halides, and a like calculation of neutral oxygen vacancies was 0.8 eV off. All those tests but the oxygen vacancies' had VASP's energies for the supercells, and not our DFT code's. The cells weren't relaxed again in our DFT code, which would usually change the energies only slightly. A capture's relaxation and emission peak are more sensitive to that."}, "notes": ["Charges from +1 to −1 were calculated, in a supercell of 57 atoms whose images lie 9.9 Å apart. There, at one mean-value k-point, away from Γ, VASP relaxed ten defect structures with PBEsol, and then, with r²SCAN, the best at each charge that the defect held. A relaxation stops, often at its first step in the second functional, once it is predicted to gain under 4 meV more in the first or 8 meV in the second, and that gain is counted. One that runs out of steps may have up to 50 meV left. The size correction (after Kumagai and Oba) uses a static permittivity of 22 to 36 by axis.", "Only the nearest neighbours are listed, so longer bonds may be left out. In such a compound of Mo, HSE06's gap may be too wide as well as too narrow, and the levels' depths err with it. The edges' error also passes into the formation energies of charged states, and of those with a shallow or localised carrier.", "The remaining notes are on the crystal's structure and ground state.", "The gap in r²SCAN is typically 20 to 30% too narrow, by our tests."], "caution": "Some of these results are doubtful; see the notes after them.", "values": {"host_band_gap_eV": 3.72, "stable_charges": [1, 0], "further_charges_may_be_stable": true, "transition_levels": [{"charges": "+1/0", "above_valence_band_eV": 2.72, "below_conduction_band_eV": 1.0, "kind": "electron localised at the defect"}], "formation_energy_with_fermi_level_at_valence_band_top_eV": {"+1": -1.86, "0": 0.86}, "formation_energy_with_fermi_level_in_mid_gap_eV": 0.0, "growth_for_these_energies": {"favours_the_defect": "most", "chemical_potentials_from_elements_at_0_K_eV": {"Zr": -5.81, "La": -4.79}, "in_equilibrium_with": ["the phases into which the crystal would decompose, in its place", "solid La₂O₃ from the Materials Project", "solid La₂MoO₆ from the Materials Project", "solid La₄Mo₂O₁₁ from the Materials Project", "solid La₂Zr₂O₇ from the Materials Project"]}, "unpaired_electrons": {"+1": 0, "0": 1}, "capture_of_a_carrier": {"charge_before": 0, "captures": "hole", "zero_phonon_line_eV": 2.72, "relaxation_energy_eV": 0.92, "mean_phonon_energy_meV": 65, "huang_rhys_factor": 14.1, "classical_barrier_to_nonradiative_capture_eV": 0.89, "emission_peak_if_radiative_eV": 1.81, "emission_width_at_300_K_eV": 0.62}}, "structure": {"cell": {"a": 10.294, "c": 9.939}, "sites": [["La", "18f", 0.0482, 0.2566, 0.6486], ["Mo", "3a", 0, 0, 0], ["O", "18f", 0.0375, 0.2277, 0.4046], ["O", "18f", 0.0403, 0.1754, 0.8939]], "relaxed_in": "r²SCAN", "starting_structure": "a calculated one from the Alexandria database"}, "ground_state": {"method": "r²SCAN", "program": "our DFT code", "energy_above_hull_meV_per_atom": 8, "magnetic_order": "none"}, "notes_on_the_results": {"notes": ["Aligned by the mean electrostatic potential, HSE06's valence-band top lies 0.66 eV below r²SCAN's, and its conduction-band bottom 0.29 eV above r²SCAN's, whose gap is 2.78 eV with the supercell's settings. Unless it is said below, a deep level stays put while those edges move, so its depth changes by that edge's shift.", "The formation energies and levels are from single points in our DFT code with r²SCAN, at the same k-point, on the structures that VASP relaxed: the perfect cell's and the defect's at charges of +1 and 0, and also as the trapped electron distorts it. The elements' energies are our DFT code's too, as the chemical potentials are. The structures, the spins, the orbitals that decide which states count and the relaxation that follows a capture are VASP's. So are r²SCAN's own gap and band edges above, and the energy by which the perfect crystal traps a carrier, which therefore compares only roughly with the energies here.", "At the level (+1/0) the electron is localised on a single Mo (one with 6 O neighbours). Its energy is taken from the orbital that it fills, in the distorted cell with that orbital empty, since r²SCAN would spread it out, and moves with the conduction-band bottom from r²SCAN to HSE06. It isn't known whether the defect can turn negative, since no starting structure put a second electron into the first one's distortion.", "At a charge of +1, it has 6 O at 2.04 to 2.66 Å, where La had 7 O at 2.33 to 2.76 Å (of which 1 O is now 3.25 Å away), and lies 0.3 Å off the site. At a charge of 0 the defect has the localised electron. 72% of its orbital is on one Mo, with 20% in all on three O nearby. The Mo's 6 bonds to O, of 1.88 to 2.10 Å, change by between −0.02 and +0.19 Å.", "These energies put the crystal 8 meV per atom above its competing phases of other formulas, which is within the functional's error, so it is taken as level with them, which narrows the chemical potentials' range or fixes them.", "At a charge of 0 the defect can capture a hole from the valence-band top, which frees 2.72 eV. The atoms then move, by 2.1 amu^½ Å in mass-weighted distance, and give 0.92 eV to phonons, so the emission peaks at 1.81 eV. Of that relaxation, 0.35 eV is the correction for the cell's size, mostly for the ions' polarisation beyond it. The motion and its forces are only those within the cell. By the forces that set off that motion, the phonons' mean energy is 65 meV, and so the Huang–Rhys factor is 14. That makes the band 0.57 eV wide at half its height in the cold, and 0.62 eV at 300 K. The two states' parabolas cross 0.89 eV up, which is the classical barrier to capture without light. Any error in HSE06's gap passes into these energies. Stiff modes rule the phonons' mean energy, so the Huang–Rhys factor is a lower bound. This isn't the light of a transition within Zr's own d or f shells, which wasn't calculated. The hole is taken from its band's edge, though by this method it first traps itself in this crystal, by 0.69 eV, which would lower the zero-phonon line by as much. In our tests in GaN, this method's emission peaks were 0.15 to 0.9 eV too low.", "Where Zr has a partly filled d or f shell, its levels are less sure, since r²SCAN misplaces such a shell. At a charge of −1 the extra electrons spread widely from each of the search's usual starting structures that settled in PBEsol, whose conduction band lies too low. A DX centre isn't ruled out.", "By this method an electron also traps itself in the perfect crystal, by 0.79 eV, so no more than the rest of its depth binds it to the defect.", "O₂ is taken as no richer than at 1000 K and 1 bar, and all else is at 0 K. With the Fermi level less than 1.86 eV above the valence-band top its energy is below zero, so it would form until it had pushed the Fermi level back."]}, "run_times": {"this_property": ["Our DFT code, r²SCAN single point, 5 runs: from 9 s (19 atoms, 54 k-points) to 82 s (57 atoms, 1 k-point, spin-polarised) on 4 vCPUs (Intel Xeon), summing to 3.5 min.", "Our DFT code, HSE06 single point with band energies (19 atoms, 54 k-points, bands at 2 k-points): 2.5 min on 16 vCPUs (AMD EPYC).", "Our DFT code, r²SCAN single point with band energies, 2 runs (19 atoms, 81 k-points): 19 s (bands at 4 k-points) and 19 s (bands at 13 k-points) on 4 vCPUs (Intel Xeon).", "Our DFT code, r²SCAN DFPT Γ-point phonons, permittivity and Born charges with their ground state (19 atoms, 54 k-points, further k-points of its own for the field's response): 2.0 min on 4 vCPUs (Intel Xeon 6975P-C).", "pydefect, finite-size charge corrections, 17 runs: 2 to 3 s each on 4 vCPUs (AMD EPYC), summing to 46 s.", "Its runs, timed or not, include those on the perfect crystal, and any on an element, but not those behind its hull of competing phases."]}}